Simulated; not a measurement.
{"formula": "CuIn5Se4S4", "space_group": "P-42m", "property": "Seebeck coefficient against doping and temperature", "of": {"carriers": "holes"}, "method": {"name": "Boltzmann equation at a constant relaxation time, on HSE06's bands with spin–orbit coupling, as our own script fitted them to its levels and r²SCAN's", "program": "The DFT code and BoltzTraP2 26.3.1", "known_error": "In our tests on 16 doped crystals with gaps under 1 eV in r²SCAN, it missed 66 measured coefficients by 20 μV/K in the median, and nine in ten by under 70. Our checks add no k-points between the lines that a note describes, so a value can occasionally be off by several times what they show, above all where many bands cross near an edge, as in a supercell."}, "notes": ["Each mass is that of one parabolic band with as many holes and the same conductivity or Seebeck coefficient.", "The values without an axis are for grains of all orientations side by side.", "While one sign of carrier conducts, the coefficient depends on how the relaxation time changes with energy, and not on its length. The second set of values has scattering in proportion to the density of states, which in doped crystals missed measurements by more, nearly always falling short, and sometimes had the wrong sign.", "Doping only moves the Fermi level in the static crystal's bands, which is crude at 10²¹ per cm³. Phonon drag and polarons are left out, and whether the crystal can be so doped or so heated isn't calculated.", "The remaining notes are on the crystal's structure and ground state.", "r²SCAN+rVV10 puts Cu's and Ag's filled d levels too high, so such a compound's gap is typically 0.6 to 1.1 eV too narrow, and can close."], "caution": "Some of these results are doubtful; see the notes after them.", "values": {"net_doping_per_cm3": [1e+18, 1e+19, 1e+20, 1e+21], "seebeck_coefficient_microvolt_per_K": {"300 K": [650, 453, 267, 120], "600 K": [763, 564, 368, 181], "900 K": [787, 605, 407, 211]}, "seebeck_coefficient_with_scattering_by_density_of_states_microvolt_per_K": {"300 K": [533, 336, 150, 32], "600 K": [672, 474, 279, 116], "900 K": [-106, 534, 353, 174]}, "seebeck_coefficient_by_axis_microvolt_per_K": {"a": {"300 K": [660, 463, 278, 133], "600 K": [776, 577, 380, 192], "900 K": [798, 614, 416, 220]}, "c": {"300 K": [630, 433, 246, 88], "600 K": [730, 532, 335, 146], "900 K": [753, 575, 377, 182]}}, "conductivity_over_relaxation_time_1e18_per_ohm_m_s": {"300 K": [0.015, 0.15, 1.4, 9.9], "600 K": [0.0086, 0.086, 0.84, 7.3], "900 K": [0.0065, 0.065, 0.64, 5.8]}, "conductivity_over_relaxation_time_by_axis_1e18_per_ohm_m_s": {"a": {"300 K": [0.014, 0.14, 1.3, 10], "600 K": [0.0093, 0.093, 0.92, 8.2], "900 K": [0.0074, 0.074, 0.73, 6.8]}, "c": {"300 K": [0.015, 0.15, 1.4, 8.7], "600 K": [0.0072, 0.072, 0.7, 5.4], "900 K": [0.0047, 0.047, 0.46, 3.9]}}, "undoped_seebeck_coefficient_microvolt_per_K": {"900 K": -662}, "undoped_seebeck_coefficient_with_scattering_by_density_of_states_microvolt_per_K": {"900 K": -686}, "undoped_seebeck_coefficient_by_axis_microvolt_per_K": {"a": {"900 K": -655}, "c": {"900 K": -678}}, "undoped_conductivity_over_relaxation_time_1e18_per_ohm_m_s": {"900 K": 0.0029}, "undoped_conductivity_over_relaxation_time_by_axis_1e18_per_ohm_m_s": {"a": {"900 K": 0.0031}, "c": {"900 K": 0.0026}}, "undoped_carriers_of_each_sign_per_cm3": {"900 K": 2.1e+16}, "fermi_level_below_the_valence_band_top_eV": {"300 K": [-0.12, -0.06, 0.0, 0.08], "600 K": [-0.33, -0.21, -0.09, 0.04], "900 K": [-0.56, -0.38, -0.2, -0.01]}, "conductivity_mass_in_electron_masses": {"300 K": [1.9, 1.9, 2.1, 2.9], "600 K": [3.3, 3.3, 3.3, 3.9], "900 K": [4.4, 4.4, 4.4, 4.8]}, "seebeck_mass_in_electron_masses": {"300 K": [3.4, 3.4, 3.6, 4.5], "600 K": [4.0, 4.0, 4.0, 4.1], "900 K": [3.7, 3.7, 3.7, 3.5]}, "highest_power_factor_over_relaxation_time_1e10_W_per_m_K2_s": {"300 K": 15, "600 K": 24, "900 K": 26}, "doping_at_that_power_factor_per_cm3": {"300 K": 6e+20, "600 K": 1e+21, "900 K": 1e+21}, "seebeck_coefficient_at_that_power_factor_microvolt_per_K": {"300 K": 147, "600 K": 181, "900 K": 211}, "gap_of_these_bands_eV": 1.34}, "structure": {"cell": {"a": 5.673, "c": 11.212}, "sites": [["Cu", "1a", 0, 0, 0], ["In", "1b", 0.5, 0.5, 0.5], ["In", "4m", 0, 0.5, 0.2256], ["Se", "4n", 0.2243, 0.2243, 0.3782], ["S", "4n", 0.2512, 0.2512, 0.8993]], "relaxed_in": "r²SCAN+rVV10", "starting_structure": "a calculated one, made by putting other elements into a structure from the Materials Project or the Crystallography Open Database and relaxing it with the learned potential PET-OMat"}, "ground_state": {"method": "r²SCAN+rVV10", "program": "dft", "energy_above_hull_meV_per_atom": 32, "magnetic_order": "none"}, "notes_on_the_results": {"notes": ["The bands are r²SCAN's, corrected by a fit to HSE06's own levels at 36 k-points. Near the edges the fit misses a point that is left out of it by about 7 meV, on average.", "The bands have a gap of 1.34 eV, against a gap of 0.61 eV in r²SCAN with spin–orbit coupling.", "Within 0.3 eV of their top, the valence bands have maxima at Γ (one valley), at Γ (one valley, 0.03 eV lower), at Γ (one valley, 0.05 eV lower), at A (one valley, in one spin–orbit branch, 0.14 eV lower) and further off at other points. Valleys with a barrier of under 15 meV between them count as one. Where the coupling parts the spins, a valley that is named for a point may lie beside it. Where two bands cross, the interpolation can make the crossing look like a valley.", "The sums count the calculated bands' states within 1.2 eV of the band edges, with BoltzTraP2's limit on the Fermi function's argument (fd._FD_XMAX) set to 60. For the second set, our script finds the mean squared velocity at each energy in bins of 0.005 meV, on up to eight randomly shifted k-meshes.", "BoltzTraP2 interpolated the bands from 323 k-points that symmetry leaves distinct, and misses further points near the edges by about 1 meV. The crystal's lattice planes lie up to 11.2 Å apart, so each k-point near a band edge was put on a line of 16 across the zone, at right angles to those planes. As a check, the sums were repeated with lines of half as many, and with a Fourier series that is smoother from one line to the next, each time with other random shifts. That changes the given tables of Seebeck coefficients and conductivities by 3% or less, with a coefficient's size taken as at least 86 μV/K and at most 500.", "The undoped crystal's own electrons and holes change the coefficient by 10 μV/K or more up to 10¹⁸ per cm³ at 900 K, and the second set's often at heavier doping and lower temperature too. Those values hang on the gap, and on giving electrons and holes the same relaxation time.", "The undoped values hang on the gap, and the coefficient above all on the assumption that electrons and holes have the same relaxation time. At 900 K they hold only for a perfect crystal, since a real one's defects can outnumber so few carriers. At 300 and 600 K so few carriers cross the gap that they aren't given.", "The highest power factor is sought among the dopings of 10¹⁷ to 10²¹ per cm³ that give the coefficient the carriers' own sign, and leave the Fermi level within 0.5 eV of the gap. At 600 and 900 K it is still rising at one of those limits."]}, "run_times": {"this_property": ["r²SCAN single point, 2 runs (14 atoms): 17 s (32 k-points) and 30 s (100 k-points) on 4 vCPUs (AMD EPYC).", "r²SCAN single point with band energies (14 atoms, 64 k-points, bands at 58 k-points): 21 s on 16 vCPUs (AMD EPYC).", "r²SCAN single point with band energies (14 atoms, 64 k-points, bands at 10 k-points): 28 s on 4 vCPUs (AMD EPYC).", "r²SCAN+SOC single point with band energies, 6 runs (14 atoms, 75 k-points): from 16 s (bands at 8 k-points) to 79 s (bands at 70 k-points) on 16 vCPUs, summing to 3.4 min.", "Gaussian-process model of a hybrid's correction to the bands, 3 runs: 1 to 2 s each on 4 vCPUs (AMD EPYC), summing to 5 s.", "HSE06+SOC single point with band energies, 4 runs (14 atoms, 18 k-points, light settings): from 69 s (bands at 6 k-points) to 3.3 min (bands at 9 k-points) on 32 vCPUs, summing to 8.6 min.", "r²SCAN+SOC single point with band energies, 3 runs (14 atoms, 75 k-points, bands at 87 k-points): 81 s to 3.6 min each on 16 vCPUs (Intel Xeon), summing to 7.6 min.", "BoltzTraP2, band interpolation and Boltzmann transport, 3 runs (14 atoms, 16 bands): from 30 s to 37 s (both of those: 323 irreducible k-points) on 4 vCPUs (AMD EPYC), summing to 1.7 min.", "BoltzTraP2, band interpolation and search for valleys (14 atoms, 16 bands, 68 irreducible k-points): 9 s on 4 vCPUs (AMD EPYC).", "Together these used 7.8 vCPU-hours."]}}